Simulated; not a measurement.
{"formula": "La3PdZn2", "space_group": "P4/mmm", "property": "magnetic ground state among collinear orders", "method": {"name": "r²SCAN", "program": "dft", "known_error": "On metals with no moment on V to Ni or in an f shell in our tests, it told rightly whether a magnet has a net moment or is an antiferromagnet in 4 of 7, gave moments to 7 of 18 that have no magnetic order, and made weak magnets' moments several times too large. Its competing phases and elements may have used any of our builds. Put on one zero, their energies agreed within 0.13 meV per atom in nine of ten, but about one magnetic run in fifty ended in another state."}, "notes": ["The moments are spins alone, and a site's is that within a sphere whose radius is about 0.4 of its atom's shortest bond.", "A label such as La1 counts that element's sites, in the structure's order."], "caution": "Some of these results are doubtful; see the notes after them.", "structure": {"cell": {"a": 3.752, "c": 11.024}, "sites": [["La", "1a", 0, 0, 0], ["La", "2g", 0, 0, 0.3397], ["Pd", "1d", 0.5, 0.5, 0.5], ["Zn", "2h", 0.5, 0.5, 0.1659]], "relaxed_in": "r²SCAN", "starting_structure": "a calculated one from the Alexandria database"}, "values": {"magnetic_order": "ferromagnetic", "kind_of_order_is_decided_in_this_method": false, "net_moment_μB_per_formula_unit": 0.16, "magnetisation_T": 0.012, "site_moments_μB": {"La1": 0.07}, "spin_polarisation_at_fermi_level_percent": -7, "list_of_orders": [{"order": "parallel spins", "energy_meV_per_magnetic_atom": 0}, {"order": "no moments", "energy_meV_per_magnetic_atom": 1.5}]}, "ground_state": {"method": "r²SCAN", "program": "dft", "energy_above_hull_meV_per_atom": 24}, "notes_on_the_results": {"notes": ["By their coarse meshes of k-points, the list's energies can be several meV off.", "The polarisation is averaged over about 0.1 eV, and is negative since it favours the minority spin.", "The magnetic order is undecided, since the lowest states are too close to rank with confidence. The values are for one of them. DFT often gives a metal weak moments that the real one lacks, so this one's may not be real.", "This is the lowest state found from seven collinear starts. The list's distances and energies, per magnetic atom, are from rougher runs with fewer k-points, on the structure relaxed from parallel spins. With the full k-points, and relaxed only where that promised a gain, the best other state lies 2.0 meV per magnetic atom higher. The atoms that count as magnetic here are 1/3 of the La."]}}